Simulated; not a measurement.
{"material": "anatase TiO₂, as a (001) film at +2% biaxial strain", "wanted": "its permittivity, soft modes and gap, as a capacitor's dielectric", "series": ["anatase TiO₂, as a (001) film under biaxial strain: the strain changes", "anatase TiO₂, as a (hkl) film at +2% biaxial strain: the film's plane changes"], "method": "Plane-wave PAW DFT in VASP 6.6.1 (a patched build, r10), at 0 K and without spin, in a neutral periodic cell, Ti₈O₁₆. It has a cutoff of 600 eV, mostly the GW potentials, a correction for Pulay stress, and 8 k-points, moved a quarter of a step off Γ. The learned potential PET-MAD searched for distortions from 33 shaken starts, and PBEsol relaxed its lowest minimum. Each functional relaxed the atoms and the lattice itself, and went on downhill wherever a vibration at Γ was unstable, alone or with a strain, whose stiffness was taken from the learned potential. So only distortions with this cell's period were tried. The film is a bulk cell with no surfaces, which can stretch and shear out of its plane. Its strain is counted from the stress-free cell's lattice in the same functional, made tetragonal at its own volume, and is positive in tension. Force constants are by central differences: along all 69 directions in PBEsol, and along the soft and polar ones (15 in r²SCAN+rVV10 and 15 in the LDA) in the others, with PBEsol's between the rest. Optical permittivities and Born charges are by perturbation theory, which VASP doesn't have for meta-GGAs. So each permittivity that is labelled r²SCAN+rVV10 has that functional's structure and forces, but PBEsol's optical part and Born charges on that structure. For fields of 1 MV/cm, the atoms are relaxed at fixed strain under the field's forces on their zero-field Born charges, with the symmetry that the field leaves. Gaps are on a finer mesh through Γ. A hybrid's is for the r²SCAN+rVV10 structure, as PBEsol's gap there plus the hybrid's change from it on a coarse mesh. The dielectric-dependent hybrid is PBE0 with its share of exact exchange set to 1 over PBEsol's mean optical permittivity there.", "definitions": "Permittivities are relative and at fixed strain, for one domain with classical ions at 0 K, and have no part from moving walls, hopping defects or carriers. a, b and c are the conventional axes of the ideal anatase structure, as this cell deforms them. Where it shears them, values along a, b and c are along the three perpendicular directions that lie nearest to them. A mean is a third of the trace. A numerical range is for every force constant being 0.1 eV/Å² stiffer or softer, and a permittivity is given as over a value where a direction that carries a dipole is too flat to resolve. The permittivity between two fields is the change in electric displacement over the change in field, each applied to the relaxed cell. An axis's soft mode is the lowest transverse vibration that gives at least a tenth of the ions' permittivity along it, or else the one that gives most. Where several give about a tenth, a slight change in the forces can change which that is. Even with no strain, a film's plane can split equal vibrations, and so their share. A negative frequency is an imaginary one. A polar distortion is one that allows a polarisation which the ions on their ideal sites wouldn't, and may be only a dopant's off-centring. Shifts are from the nearest ideal sites, less the anions' mean shift. Their polarisation has no part from the electrons, and includes that of the atoms that move around a dopant or vacancy, which isn't ferroelectricity. Space groups hold within 0.012 Å, and coordinations are Hoppe's effective ones. A cell's framework is the bonds of the cations on Ti's sites, up to 1.3 times each one's mean length. The cell counts as its phase while it keeps most of the ideal framework's bonds, gains few others, and keeps roughly its shape, so it may be tilted, distorted, or rebuilt around a dopant.", "known_errors": ["Against measurements, where the first method is judged by marks that were set beforehand. In these checks alone, a cell with any polar distortion counts as having a 1/ε of 0, since none of the measured crystals is ferroelectric.", "1/ε of rutile, anatase, SnO₂ and GeO₂ at room temperature, in r²SCAN+rVV10, PBEsol and the LDA: 7 values are off by a mean 27%, 31% and 21%, or with signs −23%, −31% and −19% (mark 20%). That misses.", "1/ε of rutile, titanates and BaZrO₃ under 50 K, in r²SCAN+rVV10, PBEsol and the LDA: 6 values are off by a mean 32%, 49% and 31%, or with signs −27%, −49% and −2.7% (mark 20%). That misses.", "1/ε between undoped oxides or their axes, in r²SCAN+rVV10, PBEsol and the LDA: 20 changes are off by 23%, 24% and 26% of their mean size (mark 50%); the sign is right in 20, 20 and 20 of 20 (mark 80%). That passes. Scored again afterwards, with each polar cell's own permittivity: 20 changes are off by 24%, 26% and 26% of their mean size; the sign is right in 20, 19 and 20 of 20.", "Anatase's soft mode under strain, with no measurement on strained rutile, in r²SCAN+rVV10, PBEsol and the LDA: 3 changes are off by 113%, 121% and 62% of their mean size (mark 50%); the sign is right in 3, 3 and 3 of 3 (mark 100%). That misses.", "SrTiO₃'s permittivity between ±1 MV/cm at room temperature, from a fit that is probably extrapolated, and which of two directions in rutile a field lowers more, in r²SCAN+rVV10, PBEsol and the LDA: 1 value is off by 39%, 54% and 17%, or with signs 39%, 54% and 17% (mark 30%); the sign is right in 1, 1 and 1 of 1 (mark 100%). That misses.", "Undoped oxides' soft modes at room temperature, in r²SCAN+rVV10, PBEsol and the LDA: 11 values are off by a mean 17%, 27% and 15%, or with signs −14%, −27% and −9% (mark 15%). That misses.", "Lattice constants from rutile to RuO₂, IrO₂ and SnO₂, in r²SCAN+rVV10, PBEsol and the LDA: 6 changes are off by 10%, 17% and 16% of their mean size (mark 20%); the sign is right in 6, 6 and 6 of 6 (mark 100%). That passes.", "Undoped oxides' lattice constants at room temperature, in r²SCAN+rVV10, PBEsol and the LDA: 12 values are off by a mean 0.2%, 0.3% and 1.2%, or with signs −0.2%, −0.3% and −1.2% (mark 0.5%). That passes.", "Undoped oxides' optical permittivity, which for the first method is PBEsol's on its structure, in r²SCAN+rVV10, PBEsol and the LDA: 7 values are off by a mean 15%, 16% and 15%, or with signs 15%, 16% and 15% (mark 10%). That misses.", "Undoped oxides' gaps, mostly optical ones, in HSE06, the dielectric-dependent hybrid, r²SCAN+rVV10, PBEsol and the LDA: 18 values are off by a mean 8%, 6%, 29%, 42% and 40%, or with signs −2.6%, 3.0%, −29%, −42% and −40% (mark 10%); 11 changes are off by 38%, 20%, 38%, 48% and 43% of their mean size (mark 50%); the sign is right in 10, 11, 10, 9 and 10 of 11 (mark 80%). That passes.", "A ferroelectric cell's permittivity is that of one frozen domain. So a dopant or strain that makes it more polar can lower it here, and yet raise it at room temperature, by bringing the Curie point nearer. No such permittivity has a check against measurements.", "A finer k-mesh moved a soft mode's force constant by up to 0.1 eV/Å² in rutile, anatase and SrTiO₃, which is about 3% of a permittivity of 100, and 30% of one of 1,000. Equivalent axes can differ by as much. Four cases were repeated whole on finer meshes, which moved their gaps by under 1%.", "In the first 63 repeats in Quantum ESPRESSO, with other potentials, PBEsol's 1/ε differed by a median 3%. Soft crystals differed more: KTaO₃'s permittivity was about 330 here and 2,500 there, and BaO's 109 and 75.", "The learned potential slightly favours polar forms. Of the first 135 cells that were searched again from another seed, two ended lower, by 1 and 4 meV per formula unit. "], "static_permittivity_normal_to_the_film": {"r²SCAN+rVV10": 26.6, "PBEsol": 28.3, "LDA": 26.4}, "static_permittivity_along_a_b_c": {"r²SCAN+rVV10": [111, 111, 26.6], "PBEsol": [133, 133, 28.3], "LDA": [92.2, 92.2, 26.4]}, "mean_static_permittivity": {"r²SCAN+rVV10": 82.7, "PBEsol": 97.8, "LDA": 70.3}, "optical_permittivity_along_a_b_c": {"PBEsol on the r²SCAN+rVV10 structure": [6.9, 6.9, 6.43], "PBEsol": [6.89, 6.89, 6.42], "LDA": [6.94, 6.94, 6.43]}, "normal to the film": {"static_permittivity's_numerical_range": {"r²SCAN+rVV10": [26.5, 26.8], "PBEsol": [28.1, 28.4], "LDA": [26.3, 26.6]}, "permittivity_between_fields_of_±1_MV_per_cm": {"r²SCAN+rVV10": 26.6, "PBEsol": 28.2, "LDA": 26.4}, "polarisation_gained_in_each_field_uC_per_cm2": {"r²SCAN+rVV10": [2.27, 2.27], "PBEsol": [2.41, 2.41], "LDA": [2.25, 2.25]}, "energy_stored_in_each_field_J_per_cm3": {"r²SCAN+rVV10": [1.14, 1.14], "PBEsol": [1.2, 1.2], "LDA": [1.13, 1.13]}}, "soft_mode_along_a_b_c_per_cm": {"r²SCAN+rVV10": [178, 178, 358], "PBEsol": [161, 161, 344], "LDA": [193, 193, 363]}, "its_share_of_the_ions'_permittivity": {"r²SCAN+rVV10": [0.95, 0.95, 1.0], "PBEsol": [0.96, 0.96, 1.0], "LDA": [0.92, 0.92, 1.0]}, "the_cell's_lowest_and_highest_optical_vibration_per_cm": {"PBEsol": [41, 768]}, "gap_eV": {"r²SCAN+rVV10": 2.36, "PBEsol": 1.96, "LDA": 1.91, "HSE06": 3.5, "dielectric-dependent hybrid": 3.29}, "dielectric-dependent_hybrid's_share_of_exact_exchange": 0.148, "space_group": {"r²SCAN+rVV10": "I4_1/amd", "PBEsol": "I4_1/amd", "LDA": "I4_1/amd"}, "a_b_c_A": {"r²SCAN+rVV10": [3.85, 3.85, 9.275], "PBEsol": [3.845, 3.845, 9.288], "LDA": [3.817, 3.817, 9.193]}, "angles_deg": {"r²SCAN+rVV10": [90.0, 90.0, 90.0], "PBEsol": [90.0, 90.0, 90.0], "LDA": [90.0, 90.0, 90.0]}, "volume_per_formula_unit_A3": {"r²SCAN+rVV10": 34.38, "PBEsol": 34.33, "LDA": 33.49}, "mean_polar_shift_of_Ti_along_a_b_c_A": {"r²SCAN+rVV10": [0.0, 0.0, 0.0], "PBEsol": [0.0, 0.0, 0.0], "LDA": [0.0, 0.0, 0.0]}, "as_a_film": {"normal_along_a_b_c": [0.0, 0.0, 1.0], "mean_stress_in_the_plane_GPa": {"r²SCAN+rVV10": 6.3, "PBEsol": 5.8, "LDA": 6.2}, "energy_over_the_stress-free_cell_meV_per_formula_unit": {"r²SCAN+rVV10": 26.6, "PBEsol": 24.2, "LDA": 25.6}}, "what_explains_them_in_r²SCAN+rVV10": {"by_element": {"Ti": {"mean_bond_A": 1.959, "shortest_bond_A": 1.958, "coordination": 6.0, "largest_shift_A": 0.0, "mean_PBEsol_born_charge_along_a_b_c_e": [6.49, 6.49, 5.88]}, "O": {"largest_shift_A": 0.03, "mean_PBEsol_born_charge_along_a_b_c_e": [-3.24, -3.24, -2.94]}}, "framework's_bonds": {"ideal": 48, "lost": 0, "new": 0}, "valence_edge": {"over_the_mean_potential_at_the_oxygen_cores_eV": 122.32, "elements'_shares": {"O": 0.97}}, "conduction_edge": {"over_the_mean_potential_at_the_oxygen_cores_eV": 124.68, "elements'_shares": {"Ti": 0.98}}}, "changes": {"from": "anatase TiO₂, as a (001) film at 0% biaxial strain", "1000 over the static permittivity normal to the film": {"r²SCAN+rVV10": 1.6, "PBEsol": 1.6, "LDA": 1.3, "methods_agree_on_the_sign": "yes"}, "1000 over the mean static permittivity": {"r²SCAN+rVV10": -8.8, "PBEsol": -9.0, "LDA": -8.2, "methods_agree_on_the_sign": "yes"}, "the permittivity between fields of ±1 MV/cm normal to the film": {"r²SCAN+rVV10": -1.2, "PBEsol": -1.4, "LDA": -1.0, "methods_agree_on_the_sign": "yes"}, "the gap, in eV": {"r²SCAN+rVV10": -0.19, "PBEsol": -0.18, "LDA": -0.2, "HSE06": -0.19, "dielectric-dependent hybrid": -0.21, "methods_agree_on_the_sign": "yes"}}, "r²SCAN+rVV10_structure": {"cell_A": [[3.85, 3.85, 0.0], [3.85, -3.85, 0.0], [0.0, 0.0, -9.275]], "fractional_positions": {"Ti": "0.0000 0.5000 0.5000; 0.5000 0.0000 0.5000; 0.2500 0.2500 0.2500; 0.0000 0.0000 0.0000; 0.2500 0.7500 0.7500; 0.7500 0.2500 0.7500; 0.7500 0.7500 0.2500; 0.5000 0.5000 0.0000", "O": "0.0000 0.5000 0.2886; 0.0000 0.5000 0.7114; 0.0000 0.0000 0.7886; 0.5000 0.0000 0.2886; 0.2500 0.2500 0.0386; 0.2500 0.2500 0.4614; 0.5000 0.0000 0.7114; 0.0000 0.0000 0.2114; 0.2500 0.7500 0.5386; 0.2500 0.7500 0.9614; 0.5000 0.5000 0.7886; 0.7500 0.2500 0.5386; 0.7500 0.7500 0.0386; 0.7500 0.7500 0.4614; 0.7500 0.2500 0.9614; 0.5000 0.5000 0.2114"}}, "run_times": ["a search with the learned potential PET-MAD, 2 runs (24 atoms): 60 to 160 s each on 16 vCPUs (AMD EPYC).", "PBEsol relaxation in VASP, 4 runs (24 atoms): 89 to 225 s each on 16 vCPUs (AMD EPYC, Intel Xeon).", "PBEsol forces on displaced atoms in VASP, 2 runs (24 atoms): 441 to 558 s each on 16 vCPUs (AMD EPYC).", "r²SCAN+rVV10 relaxation in VASP, 2 runs (24 atoms): 640 to 1,409 s each on 16 vCPUs (Intel Xeon).", "PBEsol permittivity and Born charges by perturbation theory in VASP, 3 runs (24 atoms): 609 to 1,192 s each on 16 vCPUs (AMD EPYC, Intel Xeon).", "r²SCAN+rVV10 forces on displaced atoms in VASP, 2 runs (24 atoms): 898 to 1,519 s each on 16 vCPUs (AMD EPYC, Intel Xeon).", "r²SCAN+rVV10 relaxation under constant forces in VASP (24 atoms): 544 s on 16 vCPUs (AMD EPYC).", "r²SCAN+rVV10 levels on a fine mesh in VASP (24 atoms): 534 s on 16 vCPUs (AMD EPYC).", "PBEsol relaxation under constant forces in VASP (24 atoms): 92 s on 16 vCPUs (Intel Xeon).", "PBEsol levels on a fine mesh in VASP, 3 runs (24 atoms): 181 to 343 s each on 16 vCPUs (AMD EPYC, Intel Xeon).", "LDA relaxation in VASP, 2 runs (24 atoms): 125 to 190 s each on 16 vCPUs (AMD EPYC, Intel Xeon).", "LDA forces on displaced atoms in VASP, 2 runs (24 atoms): 302 to 402 s each on 16 vCPUs (AMD EPYC).", "LDA permittivity and Born charges by perturbation theory in VASP (24 atoms): 733 s on 16 vCPUs (Intel Xeon).", "LDA relaxation under constant forces in VASP (24 atoms): 131 s on 16 vCPUs (AMD EPYC).", "LDA levels on a fine mesh in VASP (24 atoms): 162 s on 16 vCPUs (Intel Xeon).", "HSE06 single point in VASP, 2 runs (24 atoms): 485 to 491 s each on 32 vCPUs (AMD EPYC, Intel Xeon).", "dielectric-dependent hybrid single point in VASP (24 atoms): 650 s on 32 vCPUs (AMD EPYC)."]}